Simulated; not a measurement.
{"formula": "CaAg6Cl8", "space_group": "P-3", "property": "band gap", "method": {"name": "HSE06, without phonons or spin–orbit coupling, but for the values that name the coupling", "program": "dft", "known_error": "In our tests on 80 compounds of Cu or Ag, HSE06 missed the measured gap by 0.35 eV on average, and was usually too narrow."}, "notes": ["HSE06's band edges were sought on its k-mesh, at points where the ground state's bands lie at or near their edges, and where its own levels pointed to a narrower gap. So a place that symmetry doesn't fix is usually taken from those bands, and is only rough.", "Coordinates of k are in the reciprocal axes of the conventional cell."], "caution": "The crystal's structure or ground state is in some doubt; see the notes after the results.", "structure": {"cell": {"a": 8.455, "c": 5.451}, "sites": [["Ag", "6g", -0.0012, 0.4243, 0.2495], ["Ca", "1a", 0, 0, 0], ["Cl", "2d", "1/3", "2/3", 0.2568], ["Cl", "6g", 0.09, 0.315, 0.7486]], "relaxed_in": "r²SCAN+rVV10", "starting_structure": "a calculated one from the Alexandria database"}, "values": {"band_gap_eV": 3.21, "gap_type": "indirect", "valence_top_at": "near k = (0, 0, 0.39)", "conduction_bottom_at": "Γ", "least_direct_gap_eV": 3.43, "least_direct_gap_at": "Γ", "band_gap_with_spin_orbit_eV": 3.12}, "ground_state": {"method": "r²SCAN+rVV10", "program": "dft", "energy_above_hull_meV_per_atom": 51, "band_gap_eV": 2.24, "magnetic_order": "none"}, "notes_on_the_results": {"notes": ["The gap with spin–orbit coupling is HSE06's, less the 0.09 eV that the coupling takes from the gap in r²SCAN on this structure.", "The remaining notes are on the crystal's structure and ground state.", "The crystal's relaxation moved far from the starting structure."]}, "run_times": {"this_property": ["HSE06 single point with band energies (15 atoms, 36 k-points, bands at 3 k-points): 41 s on 16 vCPUs (Intel Xeon).", "r²SCAN single point, 2 runs (15 atoms): 13 s (36 k-points) and 33 s (144 k-points) on 4 vCPUs (Intel Xeon).", "r²SCAN single point with band energies (15 atoms, 36 k-points, bands at 50 k-points): 11 s on 16 vCPUs (Intel Xeon).", "r²SCAN single point with band energies (15 atoms, 36 k-points, bands at 10 k-points): 22 s on 4 vCPUs (Intel Xeon).", "r²SCAN+SOC single point with band energies (15 atoms, 36 k-points, with a search for the band edges over many further k-points): 10 s on 16 vCPUs (AMD EPYC).", "Together these used 21 vCPU-minutes.", "Of these, the runs added for a study of the band edges with spin–orbit coupling (methods run: r²SCAN, r²SCAN+SOC) used 10 vCPU-minutes.", "A calculation may also rest on runs that weren't added for it."]}}